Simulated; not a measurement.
{"material": "amorphous Sc₂O₃ on InAs", "family": "amorphous insulators on silicon, germanium and other cubic channels", "design": {"channel": "InAs", "host": "Sc", "guest": "Sc", "share": 0.1, "nitrogen": 0}, "what": "one periodic stack of amorphous Sc₂O₃ and InAs(001), with two interfaces", "formula": "In48Sc64As40O108", "method": "A stack is periodic, with two abrupt interfaces on InAs(001), and has no native oxide, interlayer, hydrogen or fixed charge. Both of the channel's faces end in In. The insulator has just enough extra anions to take the electrons of the faces' cut bonds. The insulator was melted and quenched between the faces by the learned potential PET-MAD, with every mass set to 25 u, under restraints that keep the channel whole, its back bonds free of anions, the anions apart and the film unpolarised. Then r²SCAN relaxed it for up to about eight steps at one k-point, with the channel's inner planes held, and lined up the two sides by the potentials at their atoms. The insulator's edges are medians over 6 cells of the glass alone, which PET-MAD quenched and r²SCAN relaxed. They are from PBE0 with 1/ε∞ of exact exchange, in one snapshot of PET-MAD's zero-point and 300 K vibrations. The channel's edges are HSE06's at r²SCAN's lattice, with the valence edge raised as spin–orbit coupling raises r²SCAN's. The code is our DFT code, but for the channel's lattice and spin–orbit shift and the glass's ε∞, which are VASP's.", "check_against_measurements": {"summary": "This method failed its check, against internal photoemission from one group on 12 channels and photoemission from seven groups on silicon. Between channels, a change in the insulator's conduction edge over the channel's valence edge was 0.68 eV off (root mean square), where 0.5 was allowed and predicting no change gives 0.70. A change of insulator was 0.69 eV off for electrons, against 0.64, and 0.87 for holes, against 0.92. Without silica, both were about twice as far off as predicting no change. Against internal photoemission, the conduction edges of insulators other than silica lay 0.5 eV too low on silicon, on average, and 0.5 eV too high on germanium. Barriers for holes were 0.7 eV too high on average, and Al₂O₃'s and HfO₂'s on silicon 0.9 to 2.3 eV too high. Nine of the alloy channels weren't compared, SiGe among them. The channel's gap, which the barrier for electrons subtracts, is unchecked, as are the density, the permittivity and the bonds.", "properties": {}}, "caveats": ["The potential feels no long-range field, and it sets where the ions near the interface end up, and so the interface's dipole. Melting eight pairs again in r²SCAN moved their mean barriers by up to 0.7 eV, and the standard errors leave that out.", "A stack has a gap if r²SCAN gives it over 0.3 eV at its one k-point. The others are averaged in, and the mean is unsound if they are the majority.", "By our own rule, a cell is partly crystallised if its cations' strongest Bragg peak is over half a perfect crystal's. Glassy ones have 0.15 to 0.4 of it, and some lie between.", "The hybrid's gaps of these glasses can miss those of real films by about 2 eV either way. Silica's is 9.9 eV against a measured 8.9 (Afanas'ev and Stesmans, 2000)."], "this_stack": {"electron_barrier_ev": 3.199, "hole_barrier_ev": 2.341, "r2scan_gap_at_one_k_point_ev": 1.242}, "mean_of_all_stacks": {"electron_barrier_ev": 3.276, "hole_barrier_ev": 2.265, "percent_with_a_gap": 100.0}, "partly_crystallised": false, "strongest_bragg_peak_of_the_cations": 0.2, "mean_atom_of_the_channel_faces": {"bonds_to_insulator_anions": 2.188, "bonds_to_insulator_cations": 0.375, "bonds_along_the_face": 0.0, "share_with_under_four_bonds": 0.0}, "largest_force_left_ev_angstrom": 0.07, "quench_ps": 13.8, "structure_from_learned_potential": {"lattice_angstrom": [[12.219, 0.0, 0.0], [0.0, 12.219, 0.0], [0.0, 0.0, 33.51]], "sites_fractional": [["In", 0.0095, 0.0006, 0.4568], ["In", 0.2168, 0.2255, 0.4598], ["In", 0.0246, 0.5223, 0.4608], ["In", 0.2517, 0.7642, 0.4503], ["In", 0.4779, 0.9742, 0.4549], ["In", 0.7865, 0.2942, 0.4578], ["In", 0.5317, 0.5481, 0.4644], ["In", 0.748, 0.7498, 0.4459], ["As", 0.1252, 0.3771, 0.4138], ["As", 0.3753, 0.1312, 0.4155], ["As", 0.1259, 0.886, 0.4058], ["As", 0.3808, 0.6246, 0.4136], ["As", 0.6297, 0.3943, 0.416], ["As", 0.8745, 0.1296, 0.4153], ["As", 0.618, 0.8795, 0.4054], ["As", 0.8863, 0.6242, 0.4106], ["In", 0.0001, 0.2508, 0.3661], ["In", 0.2579, 0.0096, 0.3639], ["In", 0.0028, 0.7532, 0.3637], ["In", 0.2535, 0.4983, 0.3664], ["In", 0.5055, 0.2579, 0.368], ["In", 0.753, 0.0064, 0.365], ["In", 0.4967, 0.7469, 0.3633], ["In", 0.7525, 0.5032, 0.3647], ["As", 0.125, 0.125, 0.319], ["As", 0.375, 0.375, 0.319], ["As", 0.125, 0.625, 0.319], ["As", 0.375, 0.875, 0.319], ["As", 0.625, 0.125, 0.319], ["As", 0.875, 0.375, 0.319], ["As", 0.625, 0.625, 0.319], ["As", 0.875, 0.875, 0.319], ["In", 0.0, 0.0, 0.2735], ["In", 0.25, 0.25, 0.2735], ["In", 0.0, 0.5, 0.2735], ["In", 0.25, 0.75, 0.2735], ["In", 0.5, 0.0, 0.2735], ["In", 0.75, 0.25, 0.2735], ["In", 0.5, 0.5, 0.2735], ["In", 0.75, 0.75, 0.2735], ["As", 0.125, 0.375, 0.2279], ["As", 0.375, 0.125, 0.2279], ["As", 0.125, 0.875, 0.2279], ["As", 0.375, 0.625, 0.2279], ["As", 0.625, 0.375, 0.2279], ["As", 0.875, 0.125, 0.2279], ["As", 0.625, 0.875, 0.2279], ["As", 0.875, 0.625, 0.2279], ["In", 0.0, 0.25, 0.1823], ["In", 0.25, 0.0, 0.1823], ["In", 0.0, 0.75, 0.1823], ["In", 0.25, 0.5, 0.1823], ["In", 0.5, 0.25, 0.1823], ["In", 0.75, 0.0, 0.1823], ["In", 0.5, 0.75, 0.1823], ["In", 0.75, 0.5, 0.1823], ["As", 0.125, 0.125, 0.1367], ["As", 0.375, 0.375, 0.1367], ["As", 0.125, 0.625, 0.1367], ["As", 0.375, 0.875, 0.1367], ["As", 0.625, 0.125, 0.1367], ["As", 0.875, 0.375, 0.1367], ["As", 0.625, 0.625, 0.1367], ["As", 0.875, 0.875, 0.1367], ["In", 0.0006, 0.9983, 0.0913], ["In", 0.2431, 0.2535, 0.0913], ["In", 0.9963, 0.5026, 0.0902], ["In", 0.2481, 0.7536, 0.0932], ["In", 0.4946, 0.0083, 0.0885], ["In", 0.7438, 0.2531, 0.0886], ["In", 0.503, 0.5025, 0.0906], ["In", 0.7457, 0.7534, 0.0877], ["As", 0.1171, 0.3739, 0.0443], ["As", 0.3613, 0.133, 0.0415], ["As", 0.1327, 0.8778, 0.0449], ["As", 0.3759, 0.638, 0.0479], ["As", 0.6383, 0.3974, 0.0424], ["As", 0.8666, 0.1052, 0.0449], ["As", 0.6186, 0.8796, 0.0394], ["As", 0.8834, 0.6319, 0.0385], ["In", 0.9854, 0.2377, 0.0032], ["In", 0.2626, 0.9813, 0.9938], ["In", 0.0419, 0.7349, 0.9974], ["In", 0.2467, 0.5126, 0.0059], ["In", 0.4639, 0.3059, 0.0105], ["In", 0.744, 0.9926, 0.9889], ["In", 0.4781, 0.7652, 0.9948], ["In", 0.8233, 0.489, 0.9837], ["Sc", 0.9289, 0.1263, 0.7424], ["Sc", 0.1759, 0.5069, 0.6729], ["O", 0.0626, 0.1005, 0.5778], ["O", 0.1073, 0.3835, 0.6442], ["Sc", 0.5943, 0.7082, 0.8984], ["O", 0.9333, 0.499, 0.7844], ["Sc", 0.3526, 0.0149, 0.6519], ["O", 0.2825, 0.719, 0.7356], ["O", 0.4856, 0.7657, 0.5534], ["O", 0.0825, 0.1861, 0.7231], ["O", 0.5678, 0.0211, 0.722], ["Sc", 0.5758, 0.8642, 0.7049], ["Sc", 0.8149, 0.2029, 0.6656], ["Sc", 0.0394, 0.3582, 0.9143], ["O", 0.3461, 0.4315, 0.823], ["O", 0.5206, 0.8561, 0.7715], ["O", 0.2882, 0.5606, 0.5651], ["O", 0.3383, 0.5234, 0.6775], ["Sc", 0.7868, 0.6574, 0.5744], ["O", 0.3659, 0.6624, 0.8176], ["O", 0.8537, 0.3241, 0.9791], ["O", 0.9605, 0.8535, 0.8634], ["O", 0.5776, 0.3673, 0.5997], ["O", 0.7603, 0.6885, 0.9114], ["Sc", 0.1383, 0.0067, 0.5384], ["O", 0.4179, 0.9501, 0.5983], ["O", 0.8244, 0.243, 0.7232], ["O", 0.053, 0.3437, 0.5611], ["Sc", 0.1763, 0.1298, 0.9164], ["O", 0.7396, 0.5, 0.7449], ["O", 0.8392, 0.7046, 0.6264], ["Sc", 0.6045, 0.3585, 0.5388], ["O", 0.1292, 0.3626, 0.8043], ["Sc", 0.0258, 0.7299, 0.8265], ["O", 0.6808, 0.2406, 0.5028], ["O", 0.8262, 0.0546, 0.5311], ["Sc", 0.1621, 0.8266, 0.753], ["O", 0.6313, 0.5999, 0.5922], ["Sc", 0.2009, 0.0664, 0.7267], ["O", 0.0959, 0.0588, 0.8648], ["Sc", 0.5185, 0.1618, 0.7002], ["O", 0.2803, 0.3133, 0.5085], ["O", 0.0518, 0.5303, 0.5237], ["Sc", 0.0281, 0.5692, 0.7459], ["Sc", 0.103, 0.249, 0.6053], ["O", 0.2824, 0.9444, 0.7687], ["Sc", 0.4545, 0.5145, 0.9305], ["O", 0.8005, 0.0005, 0.8588], ["O", 0.8923, 0.7132, 0.5329], ["Sc", 0.0282, 0.9763, 0.6658], ["O", 0.4425, 0.3632, 0.8977], ["Sc", 0.4399, 0.0089, 0.7633], ["O", 0.9423, 0.8317, 0.6738], ["O", 0.4534, 0.1377, 0.7966], ["O", 0.591, 0.4865, 0.689], ["O", 0.5539, 0.9745, 0.5136], ["O", 0.7234, 0.8195, 0.5696], ["Sc", 0.2115, 0.9955, 0.8219], ["O", 0.7479, 0.4241, 0.5536], ["O", 0.0208, 0.7751, 0.9379], ["Sc", 0.351, 0.6945, 0.678], ["Sc", 0.8267, 0.5507, 0.8962], ["O", 0.0198, 0.7323, 0.7515], ["Sc", 0.3715, 0.9056, 0.5418], ["O", 0.002, 0.5568, 0.68], ["O", 0.3794, 0.4319, 0.9781], ["O", 0.5093, 0.4899, 0.5228], ["O", 0.1862, 0.271, 0.883], ["O", 0.3389, 0.1129, 0.9225], ["O", 0.9604, 0.1439, 0.8018], ["Sc", 0.7065, 0.2789, 0.951], ["O", 0.3625, 0.0865, 0.7136], ["O", 0.4282, 0.5394, 0.7589], ["O", 0.561, 0.3874, 0.8179], ["O", 0.3887, 0.8921, 0.9666], ["Sc", 0.4496, 0.2939, 0.7876], ["O", 0.0186, 0.9024, 0.5122], ["O", 0.8989, 0.9509, 0.6009], ["Sc", 0.1016, 0.8803, 0.899], ["Sc", 0.7966, 0.8573, 0.633], ["Sc", 0.5028, 0.8264, 0.6169], ["O", 0.0703, 0.6971, 0.5886], ["O", 0.8863, 0.51, 0.5986], ["O", 0.5174, 0.2036, 0.5535], ["Sc", 0.5774, 0.2077, 0.6134], ["Sc", 0.1723, 0.2967, 0.7536], ["O", 0.535, 0.0457, 0.897], ["O", 0.9744, 0.3322, 0.8632], ["Sc", 0.639, 0.6163, 0.7236], ["O", 0.4171, 0.8672, 0.6713], ["O", 0.7173, 0.4444, 0.9303], ["Sc", 0.7029, 0.459, 0.6131], ["O", 0.0898, 0.9443, 0.7212], ["O", 0.1222, 0.6783, 0.4747], ["O", 0.9014, 0.0659, 0.6816], ["O", 0.4527, 0.1463, 0.6443], ["Sc", 0.0296, 0.4708, 0.8331], ["O", 0.1231, 0.1, 0.4864], ["O", 0.8304, 0.7271, 0.7934], ["O", 0.7902, 0.3874, 0.6608], ["O", 0.7605, 0.8665, 0.4903], ["Sc", 0.9236, 0.4316, 0.5428], ["O", 0.6499, 0.2203, 0.6693], ["Sc", 0.2846, 0.4097, 0.877], ["Sc", 0.6208, 0.8185, 0.5212], ["Sc", 0.0809, 0.2181, 0.8337], ["O", 0.5533, 0.5572, 0.8768], ["O", 0.5284, 0.6536, 0.9522], ["Sc", 0.6331, 0.3974, 0.8716], ["O", 0.2748, 0.9113, 0.8698], ["O", 0.734, 0.9186, 0.9326], ["O", 0.1567, 0.4713, 0.7321], ["O", 0.3279, 0.3432, 0.7471], ["O", 0.716, 0.7778, 0.7264], ["O", 0.5392, 0.3043, 0.7335], ["Sc", 0.0012, 0.6923, 0.6434], ["Sc", 0.9444, 0.4224, 0.6433], ["O", 0.0738, 0.2258, 0.9505], ["O", 0.5484, 0.2391, 0.9633], ["O", 0.1252, 0.5954, 0.8007], ["O", 0.6526, 0.2417, 0.893], ["Sc", 0.2359, 0.698, 0.5932], ["O", 0.1567, 0.9807, 0.9441], ["Sc", 0.8808, 0.8205, 0.7396], ["O", 0.6702, 0.8035, 0.854], ["O", 0.1031, 0.8773, 0.8069], ["Sc", 0.0527, 0.7115, 0.5284], ["O", 0.3615, 0.8687, 0.4807], ["O", 0.2966, 0.0583, 0.5389], ["O", 0.8997, 0.3993, 0.4836], ["O", 0.3993, 0.6925, 0.6187], ["Sc", 0.4895, 0.5355, 0.8197], ["Sc", 0.0757, 0.6207, 0.9151], ["O", 0.6389, 0.8685, 0.6493], ["Sc", 0.2007, 0.4203, 0.5477], ["Sc", 0.8057, 0.8389, 0.8881], ["Sc", 0.3191, 0.721, 0.8703], ["O", 0.1897, 0.0363, 0.6603], ["O", 0.4527, 0.7948, 0.8914], ["Sc", 0.696, 0.3664, 0.7132], ["O", 0.7563, 0.1257, 0.9506], ["O", 0.146, 0.6119, 0.9716], ["O", 0.9496, 0.505, 0.9355], ["O", 0.1929, 0.1459, 0.7903], ["O", 0.3296, 0.5692, 0.9002], ["O", 0.9589, 0.6093, 0.8623], ["Sc", 0.6707, 0.7933, 0.7963], ["O", 0.1878, 0.6745, 0.6536], ["O", 0.8782, 0.961, 0.7677], ["Sc", 0.4719, 0.6022, 0.5697], ["O", 0.2561, 0.2945, 0.5855], ["O", 0.6061, 0.643, 0.7873], ["O", 0.1492, 0.7292, 0.875], ["Sc", 0.6654, 0.1036, 0.5336], ["O", 0.2252, 0.8368, 0.5548], ["Sc", 0.9331, 0.9947, 0.825], ["Sc", 0.3498, 0.2085, 0.5492], ["Sc", 0.4412, 0.4411, 0.7116], ["Sc", 0.8607, 0.8877, 0.5359], ["Sc", 0.6975, 0.0656, 0.898], ["Sc", 0.2639, 0.5162, 0.7805], ["Sc", 0.7876, 0.5607, 0.7969], ["Sc", 0.4047, 0.9499, 0.9082], ["O", 0.6257, 0.6822, 0.4842], ["Sc", 0.8896, 0.1056, 0.5828], ["O", 0.5027, 0.7032, 0.7091], ["O", 0.7592, 0.483, 0.8478], ["O", 0.1305, 0.4784, 0.8879], ["O", 0.931, 0.2442, 0.6228], ["Sc", 0.4275, 0.7181, 0.7647], ["O", 0.7178, 0.1389, 0.5921], ["Sc", 0.4789, 0.2013, 0.9121]]}, "structure_after_r2scan": {"lattice_angstrom": [[12.219, 0.0, 0.0], [0.0, 12.219, 0.0], [0.0, 0.0, 33.51]], "sites_fractional": [["In", 0.0064, 0.9937, 0.4585], ["In", 0.2154, 0.2148, 0.4616], ["In", 0.027, 0.5128, 0.4613], ["In", 0.2511, 0.7602, 0.4513], ["In", 0.4787, 0.9727, 0.4538], ["In", 0.7927, 0.2936, 0.4612], ["In", 0.5393, 0.5414, 0.4658], ["In", 0.7578, 0.7367, 0.4509], ["As", 0.1275, 0.3686, 0.4143], ["As", 0.3754, 0.1294, 0.4153], ["As", 0.1258, 0.8836, 0.4066], ["As", 0.3834, 0.6201, 0.4155], ["As", 0.6344, 0.3891, 0.4172], ["As", 0.8725, 0.1258, 0.4172], ["As", 0.6217, 0.8667, 0.4082], ["As", 0.8908, 0.6185, 0.4106], ["In", 0.9975, 0.2476, 0.367], ["In", 0.2565, 0.0079, 0.3645], ["In", 0.0025, 0.7529, 0.3641], ["In", 0.2531, 0.4965, 0.3676], ["In", 0.5056, 0.2574, 0.3685], ["In", 0.7487, 0.0014, 0.3667], ["In", 0.4953, 0.745, 0.3643], ["In", 0.7524, 0.5026, 0.3654], ["As", 0.125, 0.125, 0.319], ["As", 0.375, 0.375, 0.319], ["As", 0.125, 0.625, 0.319], ["As", 0.375, 0.875, 0.319], ["As", 0.625, 0.125, 0.319], ["As", 0.875, 0.375, 0.319], ["As", 0.625, 0.625, 0.319], ["As", 0.875, 0.875, 0.319], ["In", 0.0, 0.0, 0.2735], ["In", 0.25, 0.25, 0.2735], ["In", 0.0, 0.5, 0.2735], ["In", 0.25, 0.75, 0.2735], ["In", 0.5, 0.0, 0.2735], ["In", 0.75, 0.25, 0.2735], ["In", 0.5, 0.5, 0.2735], ["In", 0.75, 0.75, 0.2735], ["As", 0.125, 0.375, 0.2279], ["As", 0.375, 0.125, 0.2279], ["As", 0.125, 0.875, 0.2279], ["As", 0.375, 0.625, 0.2279], ["As", 0.625, 0.375, 0.2279], ["As", 0.875, 0.125, 0.2279], ["As", 0.625, 0.875, 0.2279], ["As", 0.875, 0.625, 0.2279], ["In", 0.0, 0.25, 0.1823], ["In", 0.25, 0.0, 0.1823], ["In", 0.0, 0.75, 0.1823], ["In", 0.25, 0.5, 0.1823], ["In", 0.5, 0.25, 0.1823], ["In", 0.75, 0.0, 0.1823], ["In", 0.5, 0.75, 0.1823], ["In", 0.75, 0.5, 0.1823], ["As", 0.125, 0.125, 0.1367], ["As", 0.375, 0.375, 0.1367], ["As", 0.125, 0.625, 0.1367], ["As", 0.375, 0.875, 0.1367], ["As", 0.625, 0.125, 0.1367], ["As", 0.875, 0.375, 0.1367], ["As", 0.625, 0.625, 0.1367], ["As", 0.875, 0.875, 0.1367], ["In", 0.0045, 0.9935, 0.09], ["In", 0.2449, 0.2501, 0.0909], ["In", 0.9975, 0.5007, 0.0893], ["In", 0.2471, 0.7546, 0.0917], ["In", 0.4982, 0.0031, 0.088], ["In", 0.7469, 0.2493, 0.088], ["In", 0.5041, 0.501, 0.0905], ["In", 0.7481, 0.7494, 0.0868], ["As", 0.1134, 0.3648, 0.0439], ["As", 0.363, 0.1263, 0.0425], ["As", 0.1388, 0.8806, 0.0416], ["As", 0.3712, 0.6292, 0.048], ["As", 0.6405, 0.3959, 0.0429], ["As", 0.8603, 0.0933, 0.0447], ["As", 0.6152, 0.8692, 0.0381], ["As", 0.8825, 0.6258, 0.0376], ["In", 0.98, 0.2252, 0.0034], ["In", 0.2701, 0.9878, 0.987], ["In", 0.043, 0.7308, 0.997], ["In", 0.2432, 0.5025, 0.0056], ["In", 0.4663, 0.2983, 0.0128], ["In", 0.739, 0.9797, 0.9862], ["In", 0.4709, 0.7519, 0.9938], ["In", 0.8163, 0.476, 0.9842], ["Sc", 0.929, 0.1042, 0.7383], ["Sc", 0.1716, 0.4871, 0.6728], ["O", 0.0586, 0.0833, 0.5806], ["O", 0.1078, 0.3526, 0.6487], ["Sc", 0.5853, 0.6914, 0.8975], ["O", 0.9247, 0.49, 0.7851], ["Sc", 0.3555, 0.9972, 0.6484], ["O", 0.2701, 0.7087, 0.7329], ["O", 0.4771, 0.7614, 0.5489], ["O", 0.0866, 0.1584, 0.7237], ["O", 0.5555, 0.0021, 0.7187], ["Sc", 0.5649, 0.8445, 0.7033], ["Sc", 0.8065, 0.1845, 0.6615], ["Sc", 0.0357, 0.3457, 0.9141], ["O", 0.3421, 0.4118, 0.8226], ["O", 0.5068, 0.8383, 0.7697], ["O", 0.2814, 0.556, 0.5621], ["O", 0.3352, 0.5101, 0.676], ["Sc", 0.7465, 0.6349, 0.5617], ["O", 0.3549, 0.6414, 0.8167], ["O", 0.8449, 0.3107, 0.9818], ["O", 0.947, 0.837, 0.862], ["O", 0.5891, 0.3662, 0.604], ["O", 0.7506, 0.6735, 0.9091], ["Sc", 0.1387, 0.995, 0.5402], ["O", 0.4296, 0.9398, 0.5968], ["O", 0.8276, 0.2269, 0.7189], ["O", 0.0569, 0.3291, 0.558], ["Sc", 0.1632, 0.1125, 0.9156], ["O", 0.7268, 0.4819, 0.7457], ["O", 0.811, 0.6581, 0.6169], ["Sc", 0.6222, 0.3714, 0.5453], ["O", 0.1244, 0.3524, 0.8032], ["Sc", 0.9905, 0.7157, 0.8208], ["O", 0.6999, 0.2524, 0.5114], ["O", 0.8202, 0.0457, 0.5342], ["Sc", 0.1443, 0.8098, 0.7519], ["O", 0.5961, 0.6046, 0.5949], ["Sc", 0.1898, 0.0333, 0.715], ["O", 0.0783, 0.0458, 0.8641], ["Sc", 0.5078, 0.1486, 0.7015], ["O", 0.2822, 0.3053, 0.5083], ["O", 0.059, 0.5252, 0.524], ["Sc", 0.0223, 0.5507, 0.7445], ["Sc", 0.1013, 0.2376, 0.6039], ["O", 0.2605, 0.9337, 0.7648], ["Sc", 0.4511, 0.496, 0.9309], ["O", 0.7888, 0.9862, 0.8558], ["O", 0.877, 0.6993, 0.5285], ["Sc", 0.0101, 0.939, 0.6579], ["O", 0.4334, 0.3428, 0.8992], ["Sc", 0.4242, 0.9891, 0.7591], ["O", 0.9139, 0.7996, 0.6693], ["O", 0.4535, 0.1237, 0.7868], ["O", 0.5885, 0.479, 0.6849], ["O", 0.5521, 0.981, 0.5128], ["O", 0.7077, 0.8107, 0.5669], ["Sc", 0.1946, 0.984, 0.8202], ["O", 0.7574, 0.4677, 0.5577], ["O", 0.0058, 0.7609, 0.9378], ["Sc", 0.3405, 0.6802, 0.6753], ["Sc", 0.8208, 0.5351, 0.8964], ["O", 0.0023, 0.7145, 0.7514], ["Sc", 0.3709, 0.9048, 0.5415], ["O", 0.9969, 0.5335, 0.6822], ["O", 0.3779, 0.4193, 0.9796], ["O", 0.513, 0.4827, 0.5236], ["O", 0.1787, 0.2548, 0.8836], ["O", 0.327, 0.0946, 0.9321], ["O", 0.9599, 0.1252, 0.7978], ["Sc", 0.704, 0.263, 0.9507], ["O", 0.3514, 0.0663, 0.709], ["O", 0.4246, 0.5238, 0.7584], ["O", 0.5568, 0.3725, 0.8178], ["O", 0.385, 0.8775, 0.9647], ["Sc", 0.4473, 0.281, 0.7861], ["O", 0.0118, 0.8924, 0.5126], ["O", 0.893, 0.9252, 0.6], ["Sc", 0.0873, 0.8638, 0.8986], ["Sc", 0.7847, 0.818, 0.6273], ["Sc", 0.5042, 0.8054, 0.6136], ["O", 0.0586, 0.7054, 0.585], ["O", 0.9556, 0.4976, 0.6037], ["O", 0.5239, 0.2053, 0.5559], ["Sc", 0.5756, 0.204, 0.616], ["Sc", 0.1771, 0.2662, 0.7565], ["O", 0.5218, 0.0355, 0.8965], ["O", 0.9683, 0.3212, 0.8631], ["Sc", 0.6268, 0.6019, 0.7269], ["O", 0.4162, 0.8503, 0.6691], ["O", 0.7108, 0.4288, 0.9302], ["Sc", 0.6673, 0.4834, 0.6309], ["O", 0.0687, 0.9148, 0.7151], ["O", 0.1171, 0.6743, 0.4729], ["O", 0.9019, 0.0495, 0.6747], ["O", 0.449, 0.1379, 0.6441], ["Sc", 0.0251, 0.46, 0.8328], ["O", 0.1215, 0.0901, 0.4877], ["O", 0.8238, 0.7132, 0.7981], ["O", 0.7818, 0.3833, 0.6603], ["O", 0.7559, 0.8674, 0.4893], ["Sc", 0.9346, 0.4344, 0.5469], ["O", 0.6439, 0.2089, 0.6721], ["Sc", 0.2793, 0.3906, 0.8767], ["Sc", 0.612, 0.8229, 0.5184], ["Sc", 0.0705, 0.2052, 0.8341], ["O", 0.5458, 0.5388, 0.8767], ["O", 0.521, 0.6386, 0.9516], ["Sc", 0.6277, 0.3803, 0.8713], ["O", 0.2685, 0.9162, 0.8672], ["O", 0.7193, 0.906, 0.9302], ["O", 0.1574, 0.4603, 0.7324], ["O", 0.3263, 0.3255, 0.7455], ["O", 0.7056, 0.7561, 0.7291], ["O", 0.5366, 0.2973, 0.7325], ["Sc", 0.9787, 0.6426, 0.6327], ["Sc", 0.9452, 0.3959, 0.6481], ["O", 0.0642, 0.2109, 0.9501], ["O", 0.5479, 0.2233, 0.9662], ["O", 0.1169, 0.5837, 0.8003], ["O", 0.6431, 0.2256, 0.8938], ["Sc", 0.2228, 0.6914, 0.5916], ["O", 0.1449, 0.9641, 0.943], ["Sc", 0.8725, 0.8064, 0.7334], ["O", 0.6539, 0.792, 0.8533], ["O", 0.0828, 0.8642, 0.8054], ["Sc", 0.0388, 0.7059, 0.5254], ["O", 0.3632, 0.8675, 0.4796], ["O", 0.2949, 0.0574, 0.5407], ["O", 0.9022, 0.4014, 0.4861], ["O", 0.3832, 0.6886, 0.6154], ["Sc", 0.4824, 0.5193, 0.8193], ["Sc", 0.0676, 0.6088, 0.9155], ["O", 0.6364, 0.837, 0.6493], ["Sc", 0.2, 0.4105, 0.5465], ["Sc", 0.7924, 0.8249, 0.8859], ["Sc", 0.3111, 0.6942, 0.871], ["O", 0.1866, 0.9967, 0.6554], ["O", 0.4407, 0.7767, 0.8903], ["Sc", 0.6962, 0.3464, 0.7127], ["O", 0.7563, 0.1106, 0.9479], ["O", 0.1425, 0.6037, 0.9718], ["O", 0.9428, 0.4887, 0.9363], ["O", 0.1946, 0.1433, 0.7979], ["O", 0.3258, 0.5472, 0.9002], ["O", 0.9535, 0.5961, 0.863], ["Sc", 0.6608, 0.7801, 0.7958], ["O", 0.1779, 0.6482, 0.6489], ["O", 0.8708, 0.9453, 0.7634], ["Sc", 0.4513, 0.5999, 0.5656], ["O", 0.2564, 0.2881, 0.5854], ["O", 0.6014, 0.6268, 0.7891], ["O", 0.1512, 0.7192, 0.8807], ["Sc", 0.6639, 0.1078, 0.537], ["O", 0.2238, 0.8402, 0.5544], ["Sc", 0.9238, 0.9786, 0.8222], ["Sc", 0.3545, 0.2056, 0.5501], ["Sc", 0.4332, 0.4272, 0.7112], ["Sc", 0.8534, 0.8781, 0.5366], ["Sc", 0.6874, 0.0528, 0.8956], ["Sc", 0.2515, 0.4979, 0.7817], ["Sc", 0.7765, 0.5443, 0.7977], ["Sc", 0.397, 0.9314, 0.9056], ["O", 0.64, 0.667, 0.4911], ["Sc", 0.8886, 0.0873, 0.5856], ["O", 0.4908, 0.6847, 0.7088], ["O", 0.7544, 0.4653, 0.8484], ["O", 0.1258, 0.4655, 0.8878], ["O", 0.9267, 0.2338, 0.6215], ["Sc", 0.4112, 0.7017, 0.7634], ["O", 0.7186, 0.1314, 0.5973], ["Sc", 0.4692, 0.1851, 0.9168]]}, "definitions": "The barrier for holes is the channel's valence edge less the insulator's, and that for electrons is the insulator's conduction edge less the channel's. By our own rule, the glass's valence edge passes over one filled level for every 20 anions, which in oxides usually puts it 0.2 to 0.7 eV under the highest, and with nitrogen can put it further. Its conduction edge passes over up to as many empty levels that are spread over fewer than ten atoms.", "run_times": ["r²SCAN and HSE06 on the channel's crystal in our DFT code (8 atoms): 52 s on 16 vCPUs (AMD EPYC).", "melt, quench and vibrations of the glass with PET-MAD, 6 runs (105 atoms): 959 to 2,937 s each on 4 vCPUs (AMD EPYC, Intel Xeon).", "r²SCAN relaxation of the glass in our DFT code, 6 runs (105 atoms): 75 to 466 s each on 16 vCPUs (AMD EPYC, Intel Xeon).", "levels of the glass in our DFT code, once with HSE06 and twice with dielectric-dependent PBE0, 6 runs (105 atoms): 253 to 497 s each on 16 vCPUs (AMD EPYC).", "melt and quench of the insulator on the channel with PET-MAD, 10 runs (260 atoms): 1,104 to 1,432 s each on 16 vCPUs (AMD EPYC).", "r²SCAN relaxation of the stack in our DFT code, 10 runs (260 atoms): 466 to 978 s each on 16 vCPUs (Intel Xeon)."]}